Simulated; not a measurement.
{"formula": "Dy2Ni12As7", "space_group": "P-6", "property": "Bader charges", "method": {"name": "r²SCAN, with Bader's analysis of the density", "program": "our DFT code", "known_error": "In our tests on ten compounds of lanthanides with 4f in the core, our DFT code's charge on the lanthanide was 0.03 to 0.08 e higher than VASP's, and no other element's differed by more."}, "notes": ["Sites are numbered by element in the order of the structure's list, and are given only where an element's atoms differ by 0.05 e or more.", "A Bader charge is not an oxidation state: in a salt it's usually smaller, and in an alloy it also counts how the atoms share the space.", "Our own script averages the atoms' charges, and gives any maximum of the density on a bond between two like atoms of a non-metal or metalloid to those atoms.", "Electrons between the atoms, as in an electride, count as an atom's unless the density has a maximum there.", "The remaining notes are on the crystal's structure and ground state.", "Dy is calculated as trivalent, with its 4f electrons held in the core, so their moment and levels are left out. Its PAW file is pslibrary's, regenerated with an added f projector that was set by agreement with VASP."], "values": {"mean_charges_e": {"Dy": 1.62, "Ni": 0.04, "As": -0.53}, "charges_of_unlike_sites_e": {"Ni1": -0.07, "Ni2": 0.03, "Ni3": -0.05, "Ni4": 0.25, "As1": -0.27, "As2": -0.56, "As3": -0.58}, "mean_basin_volumes_Å3": {"Dy": 15.3, "Ni": 11.5, "As": 16.4}}, "structure": {"cell": {"a": 9.282, "c": 3.804}, "sites": [["Dy", "1a", 0, 0, 0], ["Dy", "1d", "1/3", "2/3", 0.5], ["Ni", "3j", 0.1033, 0.3915, 0], ["Ni", "3j", 0.3875, 0.2053, 0], ["Ni", "3k", 0.0435, 0.7596, 0.5], ["Ni", "3k", 0.5521, 0.1232, 0.5], ["As", "1e", "2/3", "1/3", 0], ["As", "3j", 0.0715, 0.623, 0], ["As", "3k", 0.2606, 0.0356, 0.5]], "relaxed_in": "r²SCAN", "starting_structure": "a calculated one from the Materials Project"}, "ground_state": {"method": "r²SCAN", "program": "our DFT code", "energy_above_hull_meV_per_atom": 0, "magnetic_order_without_4f_moments": "none"}, "run_times": {"this_property": ["Our DFT code, r²SCAN single point with Bader charges (21 atoms, 351 k-points): 57 s on 16 vCPUs (AMD EPYC)."]}}